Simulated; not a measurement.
{"formula": "LaMnGeO5", "space_group": "P-1", "property": "effective masses", "method": {"name": "r²SCAN+U without spin–orbit coupling or phonons, as the bare bands' conductivity masses, averaged over each edge's carriers at 300 K", "program": "The DFT code and BoltzTraP2 26.3.1"}, "notes": ["A carrier's mass is the harmonic mean over directions.", "The distance to the next band is the least at one k-point, among the states within 0.1 eV of the edge.", "The moments are held in their order, which a real crystal may have lost at 300 K. Another order, even of nearly the same energy, can halve or double a heavy mass.", "Values are capped at 50 mₑ. A heavier mass is only rough, and the interpolation's noise can make it far too light.", "These masses can depend strongly on the U, and with the same U two codes differed by a quarter in one of our tests. Real carriers in such a crystal may hop as small polarons, which are left out.", "The remaining notes are on the crystal's structure and ground state.", "In our tests on oxides, the gap in r²SCAN with a U missed measured ones by 0.5 eV on average, and was about as often too wide as too narrow.", "r²SCAN+U can choose the wrong magnetic order, or give one to a crystal that really has none."], "caution": "Some of these results are doubtful; see the notes after them.", "structure": {"cell": {"a": 5.725, "b": 5.745, "c": 6.999, "alpha": 105.99, "beta": 99.37, "gamma": 107.07}, "sites": [["La", "2i", 0.3493, 0.6896, 0.2228], ["Mn", "1a", 0, 0, 0], ["Mn", "1b", 0, 0, 0.5], ["Ge", "2i", 0.301, 0.6635, 0.7342], ["O", "2i", 0.0645, 0.6758, 0.8672], ["O", "2i", 0.0614, 0.9145, 0.2384], ["O", "2i", 0.2612, 0.3521, 0.5754], ["O", "2i", 0.3218, 0.8691, 0.5907], ["O", "2i", 0.426, 0.2585, 0.0659]], "relaxed_in": "r²SCAN+U (U = 1.7 eV on Mn)", "starting_structure": "a calculated one from the Open Quantum Materials Database"}, "values": {"electron_mass_mₑ": 3.0, "electron_masses_by_direction_mₑ": {"at 3° from c": 1.1, "at 19° from b": 10, "normal to the bc plane": "over 50"}, "electron_density_of_states_mass_mₑ": 4.9, "effective_density_of_conduction_states_at_300_K_per_cm3": 2.7e+20, "distance_to_the_next_conduction_band_of_its_spin_eV": 1.05, "hole_mass_mₑ": 3.9, "hole_masses_by_direction_mₑ": {"along b": 1.4, "at 2° from the normal to the ab plane": 44, "at 13° from the normal to the bc plane": "over 50"}, "hole_density_of_states_mass_mₑ": 6.1, "effective_density_of_valence_states_at_300_K_per_cm3": 3.8e+20, "distance_to_the_next_valence_band_of_its_spin_eV": 0.12}, "ground_state": {"method": "r²SCAN+U", "program": "dft", "energy_above_hull_meV_per_atom": 0, "magnetic_order": "antiferromagnetic"}, "notes_on_the_results": {"notes": ["Electrons: 1.10 mₑ at 3° from c, 10.2 at 19° from b and 330 normal to the bc plane, with a harmonic mean of 2.97. Their density-of-states mass, with all bands and valleys, is 4.92 mₑ. At the edge's own wavevector, the next band of its spin lies 1.24 eV higher. Among the states within 0.1 eV of the edge, that vertical distance falls to about 1.05 eV.", "Holes: 1.36 mₑ along b, 44.1 at 2° from the normal to the ab plane and 100 at 13° from the normal to the bc plane, with a harmonic mean of 3.90. Their density-of-states mass, with all bands and valleys, is 6.11 mₑ. At the edge's own wavevector, the next band of its spin lies 0.21 eV lower. Among the states within 0.1 eV of the edge, that vertical distance falls to about 0.12 eV.", "The gap of these bands, 1.50 eV, is well under HSE06's, 2.97, but HSE06 can overstate the gaps of such compounds, so either may be the nearer.", "The magnetic cell is twice as large as the crystal's primitive cell. That folds the bands, so the next band can be the same one, brought from another wavevector."], "on_the_method": {"known_error": "We have no test on magnets or on bands as narrow as its holes', whose masses depend strongly on the functional and the U, and whose real carriers often hop as small polarons."}}, "run_times": {"this_property": ["r²SCAN+U single point with band energies, 5 runs (32 atoms, 120 k-points, spin-polarised): from 74 s (bands at 74 k-points) to 3.0 min (bands at 265 k-points) on 16 vCPUs (AMD EPYC), summing to 12 min.", "BoltzTraP2, band interpolation and Boltzmann transport (32 atoms, 6 bands, 603 irreducible k-points): 9 s on 4 vCPUs (Intel Xeon).", "Together these used 3.1 vCPU-hours."]}}